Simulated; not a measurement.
{"formula": "Sc4MgIr3", "space_group": "R-3m", "property": "relaxed structure and formation energy", "method": {"name": "r²SCAN", "program": "our DFT code", "known_error": "On alloys and other crystals with few anions or none in our tests, it missed measured formation enthalpies by 0.05 eV per atom and volumes by 1.5% on average. Its competing phases and elements may have used one too. Put on one zero, their energies agreed within 0.13 meV per atom in nine of ten, but about one magnetic run in fifty ended in another state."}, "notes": ["A learned potential took the relaxation's first steps, and DFT finished it. No distortion of lower symmetry was looked for, except any that an order of spins or orbitals brings, so the crystal may be unstable against one.", "The values with spin–orbit coupling rest on a further run, with no atom moved. All the others leave it out. In our tests on six compounds, our DFT code and VASP differed by 0.01 eV per atom on average in the coupling's effect on the formation energy.", "The hull is built from a list of measured and predicted phases of these elements, in the same method. Most of those were relaxed by a learned potential and then loosely by DFT, which in a few left the potential's cell as it was.", "In our tests the cohesive energies of 22 transition metals missed by 0.4 eV per atom on average, and a compound carries its elements' errors in proportion.", "The states at the Fermi level are averaged over about 0.1 eV.", "A label such as Sc1 counts that element's sites, in the structure's order.", "The formation energy is relative to hcp Sc (ferromagnetic in r²SCAN, unlike the real metal; the moments lower it by about 40 meV per atom), hcp Mg and fcc Ir.", "Our list of phases has no other structure of this formula, so none was compared."], "values": {"formation_energy_eV_per_atom": -0.906, "energy_above_hull_meV_per_atom": 0, "cohesive_energy_eV_per_atom": 5.81, "band_gap_eV": 0.0, "states_at_fermi_level_per_eV_per_atom": 0.32, "unenhanced_sommerfeld_coefficient_mJ_per_K2_per_mol_of_atoms": 0.74, "density_g_per_cm3": 9.29, "volume_Å3_per_atom": 17.45, "magnetic_order": "none", "formation_energy_with_spin_orbit_eV_per_atom": -0.896, "band_gap_with_spin_orbit_eV": 0.0, "states_at_fermi_level_with_spin_orbit_per_eV_per_atom": 0.3, "dimensions_of_bonding": 3, "is_polar": false, "nearest_neighbours_Å": {"Sc–Ir": 2.74, "Sc–Mg": 2.86}, "neighbours": {"Sc1": "7 Ir (3 at 2.79, 1 at 2.81 and 3 at 2.87 Å), 1 Mg at 2.94 Å and 6 Sc (3 at 3.17 and 3 at 3.26 Å)", "Sc2": "5 Ir (1 at 2.74, 3 at 2.77 and 1 at 2.91 Å), 3 Mg at 2.86 Å and 6 Sc (3 at 3.26 and 3 at 3.40 Å)", "Mg": "8 Sc (6 at 2.86 and 2 at 2.94 Å) and 6 Ir at 3.24 Å", "Ir1": "8 Sc (2 at 2.74 and 6 at 2.79 Å) [cube]", "Ir2": "8 Sc at 2.77 to 2.91 Å and 3 Mg at 3.24 Å"}, "shortest_distances_of_other_pairs_Å": {"Ir–Ir": 3.3}, "lowest_mixture_of_other_formulas": [{"formula": "Sc6MgIr5", "space_group": "Immm", "share_of_atoms": 0.823, "formation_energy_eV_per_atom": -0.963, "structure_is_from": "Alexandria"}, {"formula": "Sc11Ir4", "space_group": "Fm-3m", "share_of_atoms": 0.121, "formation_energy_eV_per_atom": -0.746, "structure_is_from": "the Materials Project"}, {"formula": "Mg", "share_of_atoms": 0.057}], "energy_above_that_mixture_meV_per_atom": -23}, "structure": {"cell": {"a": 4.605, "c": 22.812}, "sites": [["Sc", "6c", 0, 0, 0.129], ["Sc", "6c", 0, 0, 0.3799], ["Mg", "3a", 0, 0, 0], ["Ir", "3b", 0, 0, 0.5], ["Ir", "6c", 0, 0, 0.2523]], "relaxed_in": "r²SCAN", "before_relaxation": {"source": "a guess, made by putting other elements into another crystal's structure, and relaxing or resizing it with learned potentials", "space_group": "R-3m", "cell": {"a": 4.615, "c": 22.758}, "sites": [["Sc", "6c", 0, 0, 0.1291], ["Sc", "6c", 0, 0, 0.3795], ["Mg", "3a", 0, 0, 0], ["Ir", "3b", 0, 0, 0.5], ["Ir", "6c", 0, 0, 0.2529]]}}, "notes_on_the_results": {"notes": ["The relaxed crystal is itself among the listed phases, one built by analogy with a form of Sc₄MgZn₃.", "No lower state came from starting with parallel spins."]}, "run_times": {"relaxation_and_ground_state": ["The learned potential PET-MAD, first guess at the structure, which DFT may not use (8 atoms): 13 s on 4 vCPUs (AMD EPYC).", "Our DFT code, r²SCAN single point, 5 runs (8 atoms): from 8 s (64 k-points, spin-polarised) to 13 s (256 k-points, spin-polarised, light settings) on 4 vCPUs (AMD EPYC), summing to 50 s.", "Our DFT code, r²SCAN relaxation (8 atoms, 256 k-points, 5 steps): 14 s on 4 vCPUs (AMD EPYC).", "Our DFT code, r²SCAN relaxation (8 atoms, 784 k-points, 4 steps): 10 s on 16 vCPUs (AMD EPYC).", "Our DFT code, r²SCAN single point with band energies (8 atoms, 392 k-points, bands at 154 k-points): 20 s on 4 vCPUs (AMD EPYC).", "Our DFT code, r²SCAN single point with density of states (8 atoms, 196 k-points, 1,568-point k-mesh for the density of states): 16 s on 4 vCPUs (AMD EPYC).", "Our DFT code, r²SCAN+SOC single point with density of states (8 atoms, 196 k-points, 1,568-point k-mesh for the density of states): 27 s on 16 vCPUs (AMD EPYC).", "Together these used 17 vCPU-minutes."]}}